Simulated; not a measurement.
{"formula": "ClF", "space_group": "P2_1/c", "property": "refractive index and optical absorption", "method": {"name": "r²SCAN+rVV10 by independent particles, moved to HSE06's gap, without excitons, local fields, phonons or spin–orbit coupling", "program": "dft", "known_error": "In our tests on three crystals of molecules or rare-gas atoms the refractive index was 6 to 9% too high, partly because their relaxed cells are denser than the measured ones."}, "notes": ["Local fields, which are strong in a molecule or a molecular ion, would lower the index most along its bonds, and can halve the birefringence.", "The onsets rest on HSE06's gap, which is too narrow in such crystals, and leave out excitons, which lower a real edge and so take back much of that error, or reverse it. In our two tests, that gap lay 0.3 and 0.4 eV above the measured edge of absorption.", "Coordinates of k are in the reciprocal axes of the conventional cell.", "The remaining notes are on the crystal's structure and ground state.", "In a crystal of molecules, the gap in r²SCAN+rVV10 was typically 35 to 45% narrower than by G₀W₀ in our tests."], "values": {"refractive_index_at_long_wavelengths": 1.84, "electronic_permittivity": 3.39, "refractive_index_at_589_nm": 1.9, "refractive_index_at_589_nm_by_polarisation": {"along c": 1.49, "along b": 2.0, "perpendicular to the bc plane": 2.13}, "birefringence_at_long_wavelengths": 0.575, "birefringence_at_589_nm": 0.64, "abbe_number": 21, "onset_of_direct_absorption_at_1_per_μm_eV": 4.43, "onset_above_band_gap_eV": 0.62, "onset_of_direct_absorption_at_10_per_μm_eV": 4.99, "direct_absorption_at_589_nm_per_μm": 0, "efficiency_of_an_ideal_solar_cell_0.5_μm_thick_by_direct_absorption_percent": 0.0}, "structure": {"cell": {"a": 6.153, "b": 3.767, "c": 6.318, "beta": 104.59}, "sites": [["Cl", "4e", 0.1637, 0.007, 0.2923], ["F", "4e", 0.382, 0.2174, 0.8503]], "relaxed_in": "r²SCAN+rVV10", "starting_structure": "a calculated one from the Materials Project"}, "ground_state": {"method": "r²SCAN+rVV10", "program": "dft", "energy_above_hull_meV_per_atom": 65, "magnetic_order": "none"}, "notes_on_the_results": {"notes": ["Every transition is moved up by 1.42 eV, which makes the least direct gap 3.81 eV, as in HSE06. That is also its band gap.", "The transition across r²SCAN+rVV10's least direct gap, at the zone-boundary point k = (0.5, 0, 0), is weak: its Kane energy 2|p|²/m is 0.06 eV, as a mean over polarisations. The first transition at that point whose mean Kane energy is 1 eV or more lies 1.30 eV higher.", "Direct absorption that is under 1 per μm, but can still matter in a thick piece, begins at the least direct gap of 3.81 eV.", "Some polarisation reaches 1 per μm at 3.91 eV, and at 4.62 eV all of them do, a spread of 0.71 eV. The first polarisation lies at 12° from c and the last at 10° from a, 53° apart.", "Up to 11 eV, the mean ε₂, smoothed by 0.1 eV, has peaks of 9.3 at 5.7 eV and 2.0 at 9.2 eV.", "The remaining notes are on the crystal's structure and ground state.", "Another structure of this formula, one from Alexandria in space group P2_12_12_1, lies 7 meV per atom below the crystal."]}, "run_times": {"this_property": ["HSE06 single point with band energies (8 atoms, 72 k-points, bands at 5 k-points): 14 s on 16 vCPUs (AMD EPYC).", "r²SCAN+rVV10 single point with independent-particle optics (8 atoms, 120 k-points, 57 bands, k·p interpolation between the k-points): 21 s on 4 vCPUs (AMD EPYC).", "r²SCAN+rVV10 single point with independent-particle optics (8 atoms, 120 k-points, 1 k-point for the optics, 13 empty bands): 10 s on 4 vCPUs (AMD EPYC).", "Together these used 5.8 vCPU-minutes."]}}